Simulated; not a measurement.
{"formula": "Hg3BeS4", "space_group": "I-42m", "property": "band gap under pressure", "method": {"name": "r²SCAN, from cells of slightly less and more volume with the shape and atoms relaxed, at 0 K", "program": "dft", "known_error": "In our tests of r²SCAN on nine mostly stiff crystals without moments, the gap's dE/d ln V was on average 1.0 eV from the measured one and its dE/dP 7 meV per GPa, though a soft crystal's error per GPa can be many times that."}, "notes": ["The slopes leave out spin–orbit coupling, which can change them."], "caution": "The crystal's structure or ground state is in some doubt; see the notes after the results.", "values": {"gap_slope_with_pressure_meV_per_GPa": 33.2, "gap_slope_with_log_volume_eV": -2.22, "least_direct_gap_slope_with_log_volume_eV": -2.22, "hydrostatic_bulk_modulus_GPa": 67.0}, "structure": {"cell": {"a": 5.661, "c": 11.19}, "sites": [["Hg", "2a", 0, 0, 0], ["Hg", "4d", 0, 0.5, 0.25], ["Be", "2b", 0, 0, 0.5], ["S", "8i", 0.2164, 0.2164, 0.39]], "relaxed_in": "r²SCAN", "starting_structure": "a calculated one from the Open Quantum Materials Database"}, "ground_state": {"method": "r²SCAN", "program": "dft", "energy_above_hull_meV_per_atom": 50, "band_gap_eV": 0.79, "band_gap_with_spin_orbit_eV": 0.78, "magnetic_order": "none"}, "notes_on_the_results": {"notes": ["With 2% less and more volume (steps of 0.02 in ln V), and the shape and atoms relaxed, the pressure changes by +1.40 and −1.28 GPa, which is a bulk modulus of 67.0 GPa. Each 1% of volume changes a by 0.32% and c by 0.35%.", "The r²SCAN gap changes by +44 meV when squeezed and by −45 meV when stretched, so dE/d ln V is −2.22 eV and dE/dP is 33.2 meV per GPa.", "The gap stays direct, so the least direct gap has nearly the same slope.", "The remaining notes are on the crystal's structure and ground state.", "Without spin–orbit coupling, a narrow gap in r²SCAN of a compound of Sb, Te, Hg or Tl can be too wide as well as too narrow."]}, "run_times": {"this_property": ["r²SCAN relaxation in a fixed cell, 5 runs (8 atoms, 200 k-points): from 11 s (1 step) to 15 s (2 steps) on 4 vCPUs (AMD EPYC), summing to 62 s.", "r²SCAN single point with band energies, 3 runs (8 atoms, 147 k-points, bands at 37 k-points): 11 to 12 s each on 4 vCPUs (AMD EPYC), summing to 35 s.", "Together these used 6.5 vCPU-minutes."]}}